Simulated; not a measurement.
{"formula": "Fe(SeO3)F", "space_group": "P2_1/c", "property": "Bader charges", "method": {"name": "r²SCAN+U (U = 2.5 eV on Fe), with Bader's analysis of the density", "program": "our DFT code", "known_error": "In our tests on over 100 crystals, our DFT code's and VASP's mean charges of an element differed by 0.01 e in the median, and by about 0.3 e at most, in perchlorates, where our DFT code's match a calculation with all the electrons."}, "notes": ["Sites are numbered by element in the order of the structure's list, and are given only where an element's atoms differ by 0.05 e or more.", "A Bader charge is not an oxidation state: in a salt it's usually smaller, and in an alloy it also counts how the atoms share the space.", "Our own script averages the atoms' charges, and gives any maximum of the density on a bond between two like atoms of a non-metal or metalloid to those atoms.", "The remaining notes are on the crystal's structure and ground state.", "In our tests on oxides, the gap in r²SCAN with a U missed measured ones by 0.5 eV on average, and was about as often too wide as too narrow.", "r²SCAN+U can choose the wrong magnetic order, or give one to a crystal that really has none."], "values": {"mean_charges_e": {"Fe": 2.03, "Se": 2.17, "O": -1.15, "F": -0.75}, "charges_of_unlike_sites_e": {"O1": -1.12, "O2": -1.17, "O3": -1.15}, "mean_basin_volumes_Å3": {"Fe": 7.6, "Se": 14.2, "O": 14.2, "F": 13.1}}, "structure": {"cell": {"a": 5.009, "b": 5.191, "c": 12.386, "beta": 105.5}, "sites": [["Fe", "4e", 0.1179, 0.2456, 0.0727], ["Se", "4e", 0.3184, 0.1437, 0.335], ["O", "4e", 0.0897, 0.0774, 0.21], ["O", "4e", 0.1127, 0.0612, 0.4243], ["O", "4e", 0.4823, 0.1255, 0.6522], ["F", "4e", 0.2371, 0.5644, 0.5075]], "relaxed_in": "r²SCAN+U (U = 2.5 eV on Fe)", "starting_structure": "a measured one from the Crystallography Open Database"}, "ground_state": {"method": "r²SCAN+U", "program": "our DFT code", "energy_above_hull_meV_per_atom": 0, "magnetic_order": "antiferromagnetic"}, "run_times": {"this_property": ["Our DFT code, r²SCAN+U single point with Bader charges (48 atoms, 60 k-points, spin-polarised): 1.7 min on 16 vCPUs (AMD EPYC)."]}}